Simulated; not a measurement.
{"material": "amorphous SiO₂/largely crystalline HfO₂ with an oxide layer of 50% Ba and 50% Bi", "family": "dipole layers between amorphous silica and largely crystalline hafnia", "design": {"dopant": "Ba", "codopant": "Bi", "share": 50}, "added_cations_1e14_per_cm2": {"Ba": 3.63, "Bi": 3.63}, "method": "Learned potentials made this structure. NEP89 quenched the two films, and PET-MAD relaxed them, and then, with every mass set to 25 u, melted the middle of the stack at 5000 K, held it at 3200 K for 4.5 ps, cooled it to 1400 K in 9 ps and then to 100 K, and relaxed it. r²SCAN at 500 eV (PAW, Γ point, dipole correction) then relaxed it for up to 12 steps, towards 0.12 eV/Å. Atoms tagged 0 stayed where the potentials put them, and those tagged 2 moved as one body. The undoped stacks' and crystalline oxides' values were calculated beforehand in the DFT code, with the same PAW files. A threshold shift is the vacuum step of a blank, which is the same stack with a layer of HfO₂, less this stack's.", "check_against_measurements": "This method missed its check: for six elements, differences between mean shifts were 0.32 V off, where 0.25 was allowed and predicting no change gives 0.44. That supports a large change's direction, and not its size. The other quantities are unchecked. No measured shift was compared for Ba. No measured shift was compared for Bi.", "limits": "There is no silicon channel, gate metal or fixed charge, and the layer was put at the interface by hand. The potentials have no explicit long-range electrostatics. PET-MAD's energies favour large dipoles more than r²SCAN's do, so it probably exaggerates differences between layers. The slab's free faces can set its gap. The melt's height is fixed by an assumed volume for each oxide, which the added thickness mostly repeats.", "note": "This is one small glass. Its step scatters from glass to glass by 0.6 to 1.2 V, depending on the layer, so only the mean of many is a prediction. A state's shares are as the DFT code divides it among the atoms, and another division would give other shares.", "zero_of_the_shifts": "The blank only adds HfO₂ to HfO₂, which should shift nothing, yet its vacuum step lies 0.26 ± 0.05 V from that of the stack with no layer, for an unknown cause. So the zero of these shifts is unsure by about that much, and those from the blank were mostly more negative than the measured ones.", "threshold_shift_of_all_cells_V": {"mean": -1.156, "standard_error": 0.077, "cells": 127, "mean_from_the_stack_with_no_layer": -0.893}, "r2SCAN": {"vacuum_step_hafnia_less_silica_eV": -1.081, "slab_gap_eV": 3.242, "highest_filled_state_shares": {"Si": 0.0, "O": 0.82, "Hf": 0.04, "Bi": 0.14, "Ba": 0.0}, "lowest_empty_state_shares": {"Si": 0.01, "O": 0.43, "Hf": 0.05, "Bi": 0.46, "Ba": 0.05}, "threshold_shift_V": -0.428, "largest_force_left_eV_per_angstrom": 0.072, "dopants": {"Ba": {"effective_coordination_number": 5.65, "oxygen_bond_angstrom": 2.754, "share_of_its_oxygens_on_Si": 0.73, "share_of_its_oxygens_on_Hf": 0.36}, "Bi": {"effective_coordination_number": 4.73, "oxygen_bond_angstrom": 2.264, "share_of_its_oxygens_on_Si": 0.12, "share_of_its_oxygens_on_Hf": 0.82}}, "Si_O_Si_bridges": 43, "oxygens_on_one_Si": 10, "O_O_bonds": 0}, "structure_from_the_learned_potentials": {"cell_angstrom": [10.5, 10.5, 30.0], "elements": "Si O O O O O O Si O Si O O Si O Si Si O O O O O O O Si O Si Si Si O Si O O Si O Si O O O Si Si O O O O O O Si Si O O O O O O Si Si O O O O O Si Si O O O O Si O Si O Si O Hf Hf O Hf Hf Hf O O Hf Hf O O Hf Hf O Hf O O O O O O O Hf O Hf Hf O O O Hf O O O O O O Hf O O Hf O O O Hf O O O Hf O O O Hf O Hf O O O O O O O Hf Hf O Hf Hf O O O O Bi Ba O O O Ba Bi O O Ba Ba O Bi O O Bi O O", "tags": "000101010101000101100110101010011100000101101001111000110010110010111110122221212221221211212122211112212211221111111222222112211121212112212111111111111111111111", "positions_angstrom": [[4.192, 7.309, 6.43], [10.113, 2.678, 7.106], [5.676, 0.878, 5.308], [0.398, 4.075, 13.392], [7.445, 2.252, 6.814], [2.456, 6.31, 10.924], [2.158, 2.069, 6.585], [3.869, 5.841, 11.561], [2.629, 6.923, 6.203], [1.348, 9.367, 14.468], [1.363, 6.406, 8.531], [4.892, 5.993, 10.281], [7.486, 5.762, 8.765], [6.693, 7.176, 8.652], [5.198, 10.013, 6.128], [8.617, 0.266, 9.946], [8.448, 8.192, 6.564], [7.822, 5.335, 10.233], [8.605, 8.446, 12.233], [10.499, 6.681, 6.163], [5.989, 3.708, 5.441], [4.171, 2.91, 10.014], [0.343, 7.76, 10.688], [3.377, 1.341, 7.381], [9.979, 0.028, 10.712], [1.363, 6.176, 6.903], [7.158, 8.144, 13.012], [5.959, 2.256, 6.191], [5.205, 1.637, 12.17], [1.162, 3.162, 7.267], [6.44, 9.789, 7.149], [8.602, 4.73, 12.538], [1.038, 6.358, 10.135], [7.557, 1.208, 13.512], [8.837, 1.728, 7.411], [5.156, 6.067, 6.071], [8.263, 9.516, 8.967], [6.666, 4.734, 7.811], [5.213, 7.354, 9.268], [10.177, 5.122, 12.395], [4.788, 8.552, 5.524], [6.344, 3.916, 11.679], [4.893, 8.555, 10.261], [4.737, 2.256, 7.291], [7.366, 0.649, 10.941], [1.644, 3.34, 8.822], [6.424, 5.077, 6.217], [6.624, 0.591, 12.375], [6.236, 9.507, 12.659], [4.099, 6.574, 15.828], [2.035, 1.988, 11.277], [8.926, 6.031, 8.081], [8.643, 1.626, 9.019], [3.774, 10.405, 6.797], [4.973, 3.113, 11.407], [7.286, 5.241, 11.731], [4.245, 7.67, 8.028], [7.83, 5.786, 5.716], [3.939, 6.644, 12.995], [1.404, 4.589, 6.58], [2.425, 8.139, 14.48], [10.16, 8.062, 12.179], [8.938, 6.659, 6.571], [8.978, 0.225, 6.799], [9.56, 3.998, 19.201], [2.813, 1.052, 8.878], [0.176, 5.14, 10.828], [2.577, 2.406, 9.845], [1.96, 0.361, 14.278], [3.198, 6.706, 14.473], [6.728, 6.652, 12.293], [8.029, 9.513, 7.357], [8.04, 1.526, 20.45], [9.56, 1.548, 24.265], [4.312, 9.382, 23.164], [0.813, 7.943, 24.688], [6.061, 1.547, 24.265], [0.174, 4.518, 15.472], [9.56, 6.798, 24.264], [4.322, 9.971, 20.895], [2.562, 8.265, 22.871], [7.81, 9.385, 23.167], [2.561, 6.794, 24.261], [4.257, 4.405, 20.875], [0.808, 5.502, 24.63], [0.811, 4.131, 23.162], [9.492, 5.634, 20.481], [7.806, 5.504, 24.637], [0.882, 2.996, 19.538], [9.492, 9.382, 18.985], [7.812, 2.697, 24.691], [2.286, 9.514, 18.957], [6.061, 3.017, 22.876], [4.189, 3.872, 17.132], [7.812, 7.946, 24.692], [4.31, 7.943, 24.69], [7.81, 4.134, 23.165], [10.347, 1.433, 18.638], [6.063, 5.796, 20.528], [6.252, 0.359, 20.543], [6.256, 7.068, 18.883], [2.561, 3.015, 22.87], [4.309, 2.694, 24.69], [2.387, 0.241, 20.53], [7.806, 0.255, 24.64], [9.549, 0.295, 22.68], [4.25, 7.004, 20.658], [5.672, 1.985, 19.575], [0.813, 2.693, 24.689], [2.556, 0.29, 22.679], [2.536, 5.822, 20.474], [0.403, 9.387, 15.779], [9.815, 2.234, 15.38], [2.754, 5.278, 16.957], [0.773, 9.597, 21.098], [7.219, 7.89, 14.559], [6.418, 9.68, 18.992], [0.812, 9.381, 23.163], [9.56, 8.269, 22.876], [6.056, 0.294, 22.68], [0.808, 0.252, 24.632], [4.311, 4.132, 23.163], [2.558, 5.54, 22.678], [0.768, 1.628, 20.96], [0.771, 6.804, 20.222], [6.061, 6.795, 24.264], [6.055, 5.544, 22.678], [7.654, 3.085, 19.248], [1.502, 3.347, 16.398], [7.903, 9.588, 21.083], [4.311, 0.252, 24.635], [0.834, 4.416, 21.058], [6.062, 8.268, 22.876], [2.356, 4.387, 18.968], [9.549, 5.544, 22.679], [4.287, 3.327, 19.052], [7.844, 8.253, 19.48], [9.561, 3.019, 22.876], [2.561, 1.545, 24.262], [9.708, 0.291, 20.458], [4.311, 5.501, 24.634], [0.752, 5.888, 16.814], [7.738, 4.374, 21.006], [2.889, 6.702, 18.443], [7.727, 2.76, 15.408], [2.882, 9.659, 10.92], [2.274, 5.368, 14.759], [7.818, 6.875, 20.955], [2.794, 1.899, 19.367], [6.78, 6.321, 16.365], [0.552, 7.846, 18.262], [0.559, 9.155, 12.994], [3.93, 4.254, 12.099], [10.137, 1.416, 12.667], [2.893, 2.723, 14.004], [7.664, 2.4, 17.428], [0.643, 1.059, 16.649], [6.125, 4.456, 18.984], [8.718, 4.685, 15.667], [4.271, 8.402, 18.947], [10.381, 6.634, 12.979], [9.094, 6.767, 18.732]]}, "structure_after_r2SCAN": {"cell_angstrom": [10.5, 10.5, 30.0], "elements": "Si O O O O O O Si O Si O O Si O Si Si O O O O O O O Si O Si Si Si O Si O O Si O Si O O O Si Si O O O O O O Si Si O O O O O O Si Si O O O O O Si Si O O O O Si O Si O Si O Hf Hf O Hf Hf Hf O O Hf Hf O O Hf Hf O Hf O O O O O O O Hf O Hf Hf O O O Hf O O O O O O Hf O O Hf O O O Hf O O O Hf O O O Hf O Hf O O O O O O O Hf Hf O Hf Hf O O O O Bi Ba O O O Ba Bi O O Ba Ba O Bi O O Bi O O", "tags": "000101010101000101100110101010011100000101101001111000110010110010111110122221212221221211212122211112212211221111111222222112211121212112212111111111111111111111", "positions_angstrom": [[4.192, 7.309, 6.43], [10.113, 2.678, 7.106], [5.676, 0.878, 5.308], [0.508, 4.22, 13.342], [7.445, 2.252, 6.814], [2.461, 6.16, 10.889], [2.158, 2.069, 6.585], [3.92, 5.815, 11.458], [2.629, 6.923, 6.203], [1.32, 9.523, 14.234], [1.363, 6.406, 8.531], [4.918, 5.945, 10.178], [7.486, 5.762, 8.765], [6.693, 7.176, 8.652], [5.198, 10.013, 6.128], [8.65, 0.255, 9.93], [8.448, 8.192, 6.564], [7.849, 5.32, 10.22], [8.533, 8.389, 11.884], [10.499, 6.681, 6.163], [5.989, 3.708, 5.441], [4.188, 2.928, 9.978], [0.459, 7.798, 10.655], [3.377, 1.341, 7.381], [10.036, 0.012, 10.642], [1.363, 6.176, 6.903], [7.2, 8.136, 12.847], [5.959, 2.256, 6.191], [5.207, 1.596, 12.106], [1.162, 3.162, 7.267], [6.44, 9.789, 7.149], [8.648, 4.656, 12.507], [1.06, 6.359, 10.116], [7.509, 1.173, 13.529], [8.837, 1.728, 7.411], [5.156, 6.067, 6.071], [8.263, 9.516, 8.967], [6.666, 4.734, 7.811], [5.213, 7.354, 9.268], [10.188, 5.189, 12.35], [4.788, 8.552, 5.524], [6.412, 3.828, 11.626], [4.892, 8.521, 10.287], [4.737, 2.256, 7.291], [7.438, 0.657, 10.961], [1.644, 3.34, 8.822], [6.424, 5.077, 6.217], [6.627, 0.565, 12.353], [6.221, 9.479, 12.57], [4.167, 7.033, 15.532], [2.073, 2.041, 11.271], [8.926, 6.031, 8.081], [8.643, 1.626, 9.019], [3.774, 10.405, 6.797], [5.005, 3.082, 11.367], [7.322, 5.175, 11.709], [4.245, 7.67, 8.028], [7.83, 5.786, 5.716], [4.067, 6.764, 12.773], [1.404, 4.589, 6.58], [2.447, 8.35, 14.004], [10.109, 8.127, 12.04], [8.938, 6.659, 6.571], [8.978, 0.225, 6.799], [9.708, 4.508, 18.724], [2.813, 1.052, 8.878], [0.123, 5.186, 10.774], [2.595, 2.416, 9.825], [1.918, 0.506, 13.983], [3.272, 6.954, 14.182], [6.744, 6.562, 12.306], [8.029, 9.513, 7.357], [8.201, 2.018, 20.076], [9.746, 2.038, 23.806], [4.498, 9.871, 22.705], [1.0, 8.432, 24.23], [6.247, 2.036, 23.807], [0.263, 4.842, 15.376], [9.746, 7.287, 23.805], [4.5, 10.445, 20.429], [2.748, 8.754, 22.413], [7.996, 9.874, 22.708], [2.748, 7.284, 23.802], [4.47, 4.905, 20.448], [0.994, 5.991, 24.172], [0.997, 4.62, 22.704], [9.68, 6.129, 20.037], [7.992, 5.994, 24.179], [1.055, 3.511, 19.0], [9.66, 9.909, 18.486], [7.998, 3.186, 24.232], [2.463, 10.125, 18.436], [6.248, 3.506, 22.417], [4.299, 4.28, 16.693], [7.998, 8.435, 24.233], [4.497, 8.432, 24.231], [7.996, 4.624, 22.707], [10.324, 1.951, 18.258], [6.242, 6.289, 20.091], [6.439, 0.838, 20.108], [6.404, 7.57, 18.443], [2.747, 3.504, 22.412], [4.495, 3.183, 24.231], [2.566, 0.756, 20.068], [7.992, 0.744, 24.181], [9.735, 0.784, 22.222], [4.45, 7.521, 20.239], [5.835, 2.493, 19.248], [1.0, 3.182, 24.23], [2.743, 0.78, 22.22], [2.719, 6.349, 20.092], [0.522, 9.497, 15.63], [9.835, 2.293, 15.115], [2.909, 5.759, 16.688], [0.961, 10.091, 20.626], [7.47, 8.002, 14.381], [6.599, 10.191, 18.531], [0.998, 9.87, 22.704], [9.746, 8.758, 22.417], [6.242, 0.783, 22.221], [0.994, 0.741, 24.174], [4.497, 4.621, 22.704], [2.744, 6.03, 22.22], [0.954, 2.123, 20.437], [0.944, 7.29, 19.878], [6.248, 7.284, 23.806], [6.241, 6.033, 22.219], [7.849, 3.544, 18.846], [1.383, 3.625, 16.503], [8.091, 10.055, 20.616], [4.498, 0.741, 24.176], [1.0, 4.864, 20.58], [6.248, 8.757, 22.418], [2.594, 4.907, 18.607], [9.735, 6.034, 22.22], [4.475, 3.795, 18.652], [8.019, 8.749, 18.995], [9.747, 3.508, 22.417], [2.747, 2.034, 23.804], [9.878, 0.783, 20.029], [4.497, 5.99, 24.175], [0.918, 6.318, 16.509], [7.913, 4.863, 20.557], [3.066, 7.229, 18.08], [7.819, 2.97, 15.1], [2.964, 9.731, 11.088], [2.412, 5.594, 14.546], [7.993, 7.378, 20.49], [2.977, 2.405, 18.904], [6.798, 6.454, 16.125], [0.725, 8.345, 17.851], [0.338, 9.278, 12.921], [4.033, 4.262, 12.091], [10.141, 1.601, 12.474], [2.97, 2.875, 14.056], [7.632, 2.679, 17.098], [0.652, 1.276, 16.451], [6.32, 4.939, 18.524], [8.846, 4.89, 15.538], [4.469, 8.932, 18.498], [10.296, 6.716, 12.902], [9.28, 7.255, 18.296]]}, "run_times": ["melt and quench of 2 cells with the learned potential PET-MAD, 64 runs (162 atoms): 2,281 to 5,493 s each on 4 vCPUs (AMD EPYC, Intel Xeon).", "r²SCAN relaxation, 128 runs (162 atoms): 98 to 1,058 s each on 16 vCPUs (AMD EPYC, Intel Xeon).", "HSE06 single point, 4 runs (162 atoms): 398 to 1,083 s each on 16 vCPUs (AMD EPYC, Intel Xeon)."]}